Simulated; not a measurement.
{"formula": "SrAgTeI", "space_group": "R-3m", "property": "electric field gradients and quadrupole couplings", "method": {"name": "r²SCAN+rVV10", "program": "dft", "known_error": "In our tests on 74 crystals, 83 quadrupole couplings of various elements lay typically 10% from the measured ones, and within 25% four times in five, though small ones can be far off."}, "notes": ["The gradients are for atoms at rest. Vzz is the tensor's principal value of largest size. A coupling is the size of eQVzz/h, for the isotope's tabulated quadrupole moment Q (Stone, IAEA, INDC(NDS)-0833, 2021).", "Spin–orbit coupling is left out, which can move the gradients at and beside Te and I. In our tests it moved some heavy elements' by next to nothing, and Bi's in Bi₂Se₃ by over half.", "The remaining notes are on the crystal's structure and ground state.", "r²SCAN+rVV10 puts Cu's and Ag's filled d levels too high, so such a compound's gap is typically 0.6 to 1.1 eV too narrow, and can close.", "With spin–orbit coupling a gap in r²SCAN+rVV10 is usually too narrow, so it needn't be nearer the real one than the gap without."], "values": {"sites": {"Ag": {"Vzz_1e21_V_per_m2": -0.32, "asymmetry": 0.0}, "Sr": {"Vzz_1e21_V_per_m2": 0.48, "asymmetry": 0.0, "isotope": "87Sr", "quadrupole_coupling_size_MHz": 3.52, "highest_NQR_line_MHz": 0.587}, "Te": {"Vzz_1e21_V_per_m2": -0.198, "asymmetry": 0.0}, "I": {"Vzz_1e21_V_per_m2": -0.98, "asymmetry": 0.0, "Vzz_axis": "along c", "isotope": "127I", "quadrupole_coupling_size_MHz": 16.3, "highest_NQR_line_MHz": 4.89}}}, "structure": {"cell": {"a": 4.681, "c": 44.051}, "sites": [["Ag", "6c", 0, 0, 0.188], ["Sr", "6c", 0, 0, 0.4131], ["Te", "6c", 0, 0, 0.1229], ["I", "6c", 0, 0, 0.2952]], "relaxed_in": "r²SCAN+rVV10", "starting_structure": "a calculated one from the Alexandria database"}, "ground_state": {"method": "r²SCAN+rVV10", "program": "dft", "energy_above_hull_meV_per_atom": 21, "magnetic_order": "none"}, "notes_on_the_results": {"notes": ["By Löwdin's projections, I's p orbital along the axis of Vzz holds 1.79 electrons, and the two across it 1.77 each on average. These counts move charge from anions to cations, so they compare only between sites with like neighbours, and to about 0.03 electron. In our tests an imbalance of under 0.2 electron followed the gradient poorly."]}, "run_times": {"this_property": ["r²SCAN+rVV10 single point with electric field gradients (8 atoms, 128 k-points): 20 s on 4 vCPUs (Intel Xeon).", "r²SCAN+rVV10 single point (8 atoms, 128 k-points): 19 s on 4 vCPUs (Intel Xeon).", "Together these used 2.6 vCPU-minutes."]}}